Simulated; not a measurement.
{"formula": "La2MgIr3Ge4", "space_group": "P-4m2", "property": "Mössbauer parameters", "of": {"nucleus": "193Ir"}, "method": {"name": "r²SCAN", "program": "dft", "known_error": "These runs use's own PAW data, which differ from the ground state's."}, "notes": ["Spin–orbit coupling is left out, which can move the gradients at and beside Ir. In our tests it moved some heavy elements' by next to nothing, and Bi's in Bi₂Se₃ by over half."], "caution": "Some of these results are doubtful; see the notes after them.", "structure": {"cell": {"a": 4.324, "c": 10.406}, "sites": [["La", "2g", 0, 0.5, 0.2625], ["Mg", "1a", 0, 0, 0], ["Ir", "1b", 0.5, 0.5, 0], ["Ir", "2g", 0, 0.5, 0.6198], ["Ge", "1c", 0.5, 0.5, 0.5], ["Ge", "1d", 0, 0, 0.5], ["Ge", "2g", 0, 0.5, 0.8566]], "relaxed_in": "r²SCAN", "starting_structure": "a calculated one from the Alexandria database"}, "values": {"sites": {"Ir1": {"isomer_shift_mm_per_s": -0.35, "quadrupole_splitting_mm_per_s": -0.85, "Vzz_1e21_V_per_m2": -5.48, "asymmetry": 0, "Vzz_axis": "along c"}, "Ir2": {"isomer_shift_mm_per_s": 0.64, "quadrupole_splitting_mm_per_s": 0.12}}, "mean_isomer_shift_mm_per_s": 0.31}, "ground_state": {"method": "r²SCAN", "program": "dft", "energy_above_hull_meV_per_atom": 44, "magnetic_order": "none"}, "notes_on_the_results": {"notes": ["The parameters are for atoms at rest. Velocities are for the γ ray of 73 keV. The splitting has the sign of eQVzz, for the ground level's tabulated quadrupole moment Q of +751 mb (Stone, IAEA, INDC(NDS)-0833, 2021). A site's number counts its element's sites in the structure's order.", "At Ir2, a coarser mesh of k-points changes the quadrupole splitting by 0.05 mm/s.", "So its gradient, in 10²¹ V/m², isn't given as a value: Vzz = +0.80 at right angles to c and η = 0.29.", "By Löwdin's projections in the DFT code, Ir1's d orbitals hold 8.18 electrons, and dxy + dx²−y² − (dxz + dyz)/2 − dz² is +0.02, with z along the axis of Vzz; Ir2's d orbitals hold 8.10 electrons, and dxy + dx²−y² − (dxz + dyz)/2 − dz² is +0.02, with z along the axis of Vzz. These counts move charge from anions to cations, so they compare only between sites with like neighbours, and to about 0.03 electron. A positive imbalance makes Vzz more positive, but uneven p orbitals, which aren't counted, often outweigh it.", "The isomer shift is against Ir metal, from the density at the nucleus by a straight line that is fitted to the measured shifts of 7 sites. So few sites make the known error itself unsure, and five of them are complex ions, which we calculated in salts of our own choice."]}, "run_times": {"this_property": ["r²SCAN single point with electric field gradients (10 atoms, 2,000 k-points): 4.1 min on 4 vCPUs (Intel Xeon).", "r²SCAN single point with electric field gradients on a coarser k-mesh as a check (10 atoms, 968 k-points): 97 s on 4 vCPUs (Intel Xeon).", "r²SCAN single point (10 atoms, 432 k-points): 38 s on 4 vCPUs (AMD EPYC).", "Together these used 26 vCPU-minutes."]}}